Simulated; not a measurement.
{"material": "Zr₂Ag on Si(001)", "family": "metallic compounds on silicon and germanium", "design": {"semiconductor": "Si", "face": "(001)", "contact": "Zr2Ag"}, "name": "Zr₂Ag on Si(001)", "semiconductor": "Si", "semiconductor_face": "(001)", "contact": "Zr2Ag", "contact_structure": "relaxed from COD 1509570", "contact_space_group": "I4/mmm", "spin": "none, so any magnetic order is left out", "terminating_element": null, "segregated_element": null, "method": "Periodic cells of alternating semiconductor and contact, each with two interfaces and its own orientation of the contact, which takes the strain. The learned potential PET-MAD chose each cell's endings and arrangement. Our DFT code then relaxed all but the semiconductor's middle in r²SCAN (PAW, 480 eV). A barrier joins r²SCAN's Fermi level to the bulk's HSE06 band edges through the electrostatic potential in that middle, with spin–orbit coupling in the valence edge. It and the interface energy are means of the cell's two interfaces. The interface energy is against the bulk semiconductor and the strained contact, whose strain energy is the learned potential's, at the chemical potentials given, and against the pure element for any added atoms. A relaxation has settled once its forces are under 0.12 eV/Å and the next step promises under 0.03 eV, or once they are under 0.35 eV/Å and two steps have gained under 0.03 eV.", "check_against_measurements": {"summary": "This method failed its comparison with measurements on such contacts. Against published barriers of 12 compound contacts on Si and Ge, half of them sputtered nitrides and most with one reading, it was 0.30 eV off (root mean square). The difference between two contacts was 0.36 eV off, which is worse than the 0.26 eV of predicting none, and had the right sign in only 7 of 18 pairs that differ by 0.2 eV or more. Three of the nitrides, including the worst miss, had an amorphous layer at the interface, which the calculation lacks, but it fails without them too. SiGe and interface energies are unchecked. So these values are this method's, and aren't known to be a real contact's.", "properties": {}}, "notes": ["every interface is clean and at 0 K; the search lets the outer 3 to 4 Å of each crystal mix, which for a reactive metal can take up most or all of the contact, as that may be only 11 Å thick", "the search is short and can miss the lowest arrangement, and the barriers have no image lowering or band bending", "the k-mesh is shifted to leave out the zone's centre, so states at a band's very edge aren't sampled; a negative barrier means that the Fermi level lies in the band, and its size is rough", "VASP supplied the band edges' small steps from the k-mesh to the true extrema, and the spin–orbit shift"], "caution": "Some of these results are doubtful; see the notes after them.", "electron_barrier_eV": 0.26, "hole_barrier_eV": 0.86, "hse06_band_gap_eV": 1.12, "interface_energy_J_per_m2": -1.32, "values_are": "means over the cells", "cells_without_a_result": 0, "barrier_standard_error_eV": 0.14, "barrier_standard_error_is": "from the 0.14 eV by which such a contact's cells usually scatter", "chemical_potentials_against_the_elements_eV": {"Si": 0.0, "Zr": -0.08, "Ag": -0.16}, "cells": [{"contact_face": "(001)", "contact_strains_percent": [5.6, 5.6], "area_angstrom2": 59.2, "formula": "Ag10Si81Zr32", "electron_barrier_eV": 0.26, "hole_barrier_eV": 0.86, "interface_energy_J_per_m2": -1.32, "rough_electron_barriers_at_the_semiconductors_upper_and_lower_faces_from_the_field_in_its_middle_eV": [0.16, 0.35], "k_mesh": [4, 4, 1], "largest_force_eV_per_angstrom": 0.1, "relaxation_settled": true, "thickest_mixed_layer_angstrom": 3.2, "contact_atoms": 42, "contact_atoms_over_3.6_angstrom_from_the_semiconductors": 15, "structure_from_the_learned_potential": {"lattice_angstrom": [[7.693, 0.0, 0.0], [0.0, 7.693, 0.0], [0.827, 2.219, 41.802]], "species": ["Zr", "Zr", "Zr", "Zr", "Zr", "Si", "Si", "Si", "Zr", "Zr", "Zr", "Zr", "Zr", "Si", "Si", "Zr", "Si", "Si", "Si", "Si", "Si", "Si", "Si", "Si", "Si", "Si", "Si", "Si", "Si", "Si", "Si", "Si", "Si", "Si", "Si", "Si", "Si", "Si", "Si", "Si", "Si", "Si", "Si", "Si", "Si", "Si", "Si", "Si", "Si", "Si", "Si", "Si", "Si", "Si", "Si", "Si", "Si", "Si", "Si", "Si", "Si", "Si", "Si", "Si", "Si", "Si", "Si", "Si", "Si", "Si", "Si", "Si", "Si", "Si", "Si", "Si", "Si", "Si", "Si", "Si", "Si", "Si", "Si", "Si", "Si", "Si", "Zr", "Zr", "Zr", "Zr", "Si", "Si", "Zr", "Si", "Zr", "Si", "Si", "Si", "Zr", "Zr", "Zr", "Zr", "Zr", "Ag", "Ag", "Ag", "Ag", "Ag", "Zr", "Zr", "Zr", "Zr", "Zr", "Zr", "Zr", "Zr", "Zr", "Zr", "Ag", "Ag", "Ag", "Ag", "Ag"], "cartesian_positions_angstrom": [[1.897, 3.195, -16.896], [0.627, 6.506, -16.634], [6.527, 1.636, -16.487], [4.976, 4.743, -16.464], [3.614, 0.057, -15.945], [2.522, 5.253, -15.192], [6.198, 6.739, -15.069], [1.157, 1.436, -14.936], [7.668, 4.016, -14.604], [3.59, 2.902, -14.398], [6.079, 1.265, -13.499], [0.899, 6.816, -13.395], [4.5, 5.745, -13.256], [3.327, 0.496, -13.244], [2.037, 4.498, -12.749], [1.416, 2.0, -12.063], [7.009, 3.904, -11.807], [4.531, 3.475, -11.751], [4.708, 0.021, -11.298], [7.14, 0.108, -11.26], [4.043, 5.593, -10.36], [7.674, 5.702, -10.326], [3.838, 1.893, -10.151], [7.474, 2.097, -10.037], [2.0, 5.734, -9.06], [1.854, 1.937, -8.854], [5.832, 5.738, -8.828], [5.647, 1.981, -8.644], [1.926, 7.63, -7.583], [1.946, 3.893, -7.54], [5.768, 7.659, -7.454], [5.768, 3.904, -7.374], [3.821, 3.863, -6.1], [3.822, -0.012, -6.139], [0.041, 3.854, -6.115], [0.026, -0.014, -6.142], [3.846, 5.77, -4.76], [3.846, 1.923, -4.76], [0.0, 5.77, -4.76], [0.0, 1.923, -4.76], [5.77, 1.923, -3.4], [5.77, 5.77, -3.4], [1.923, 1.923, -3.4], [1.923, 5.77, -3.4], [5.77, 3.846, -2.04], [5.77, 7.693, -2.04], [1.923, 3.846, -2.04], [1.923, 7.693, -2.04], [0.0, 0.0, -0.68], [0.0, 3.846, -0.68], [3.846, 0.0, -0.68], [3.846, 3.846, -0.68], [0.0, 1.923, 0.68], [0.0, 5.77, 0.68], [3.846, 1.923, 0.68], [3.846, 5.77, 0.68], [1.923, 5.77, 2.04], [1.923, 1.923, 2.04], [5.77, 5.77, 2.04], [5.77, 1.923, 2.04], [1.923, 7.693, 3.4], [1.923, 3.846, 3.4], [5.77, 7.693, 3.4], [5.77, 3.846, 3.4], [3.846, 3.846, 4.76], [3.846, 0.0, 4.76], [0.0, 3.846, 4.76], [0.0, 0.0, 4.76], [3.829, 5.765, 6.09], [3.844, 1.924, 6.174], [7.7, 5.766, 6.114], [7.694, 1.929, 6.119], [5.746, 5.751, 7.411], [1.936, 5.734, 7.475], [5.812, 1.925, 7.522], [1.881, 1.926, 7.532], [5.866, 7.634, 8.805], [1.845, 7.651, 8.832], [5.83, 3.889, 8.83], [1.84, 3.851, 8.911], [3.875, 0.007, 10.021], [3.87, 3.956, 10.114], [-0.004, 6.858, 10.139], [7.631, 4.497, 10.251], [3.956, 1.975, 11.441], [3.873, 5.854, 11.588], [1.795, 0.23, 11.878], [5.921, 7.685, 12.034], [1.849, 3.766, 12.172], [5.897, 4.023, 12.54], [0.044, 1.861, 13.202], [0.128, 6.166, 13.353], [4.078, 1.282, 14.043], [3.78, 3.752, 14.094], [2.871, 6.096, 14.166], [0.075, 4.071, 14.541], [5.712, 6.911, 14.802], [1.492, 0.636, 14.834], [6.756, 1.63, 15.808], [2.135, 3.094, 16.037], [5.315, 4.511, 16.056], [0.365, 6.278, 16.255], [3.609, -0.002, 16.607], [1.139, 0.932, 17.988], [5.976, 7.048, 18.11], [2.849, 5.248, 17.89], [7.538, 3.81, 17.994], [4.447, 2.442, 17.979], [0.582, 6.18, 19.73], [5.188, 4.705, 19.698], [2.11, 3.108, 19.771], [6.659, 1.622, 19.754], [3.551, 0.098, 19.771], [1.237, 0.787, 21.74], [5.89, 6.945, 21.702], [2.865, 5.51, 21.685], [7.504, 3.905, 21.765], [4.437, 2.412, 21.705], [2.193, 3.081, 23.319], [6.577, 1.554, 23.53], [3.696, 0.235, 23.467], [0.344, 6.287, 23.584], [5.158, 4.566, 23.572]]}, "structure_relaxed_in_r2scan": {"lattice_angstrom": [[7.693, 0.0, 0.0], [0.0, 7.693, 0.0], [0.784, 2.271, 41.865]], "species": ["Zr", "Zr", "Zr", "Zr", "Zr", "Si", "Si", "Si", "Zr", "Zr", "Zr", "Zr", "Zr", "Si", "Si", "Zr", "Si", "Si", "Si", "Si", "Si", "Si", "Si", "Si", "Si", "Si", "Si", "Si", "Si", "Si", "Si", "Si", "Si", "Si", "Si", "Si", "Si", "Si", "Si", "Si", "Si", "Si", "Si", "Si", "Si", "Si", "Si", "Si", "Si", "Si", "Si", "Si", "Si", "Si", "Si", "Si", "Si", "Si", "Si", "Si", "Si", "Si", "Si", "Si", "Si", "Si", "Si", "Si", "Si", "Si", "Si", "Si", "Si", "Si", "Si", "Si", "Si", "Si", "Si", "Si", "Si", "Si", "Si", "Si", "Si", "Si", "Zr", "Zr", "Zr", "Zr", "Si", "Si", "Zr", "Si", "Zr", "Si", "Si", "Si", "Zr", "Zr", "Zr", "Zr", "Zr", "Ag", "Ag", "Ag", "Ag", "Ag", "Zr", "Zr", "Zr", "Zr", "Zr", "Zr", "Zr", "Zr", "Zr", "Zr", "Ag", "Ag", "Ag", "Ag", "Ag"], "cartesian_positions_angstrom": [[1.821, 3.175, -16.931], [0.635, 6.555, -16.639], [6.529, 1.592, -16.495], [4.924, 4.727, -16.451], [3.593, 0.063, -15.959], [2.5, 5.239, -15.243], [6.181, 6.755, -15.078], [1.153, 1.44, -14.912], [7.646, 4.034, -14.634], [3.561, 2.911, -14.431], [6.075, 1.301, -13.497], [0.904, 6.817, -13.412], [4.475, 5.741, -13.274], [3.327, 0.514, -13.287], [2.025, 4.483, -12.792], [1.459, 1.983, -12.072], [7.114, 3.954, -11.886], [4.627, 3.396, -11.887], [4.693, 0.043, -11.323], [7.136, 0.104, -11.27], [4.02, 5.585, -10.409], [7.663, 5.705, -10.305], [3.871, 1.929, -10.19], [7.478, 2.126, -10.056], [2.004, 5.743, -9.058], [1.862, 1.937, -8.872], [5.794, 5.722, -8.847], [5.652, 1.988, -8.648], [1.928, 7.639, -7.584], [1.942, 3.892, -7.553], [5.764, 7.651, -7.471], [5.762, 3.91, -7.366], [3.81, 3.859, -6.1], [3.823, -0.009, -6.141], [0.044, 3.856, -6.118], [0.022, -0.015, -6.148], [3.846, 5.77, -4.76], [3.846, 1.923, -4.76], [0.0, 5.77, -4.76], [0.0, 1.923, -4.76], [5.77, 1.923, -3.4], [5.77, 5.77, -3.4], [1.923, 1.923, -3.4], [1.923, 5.77, -3.4], [5.77, 3.846, -2.04], [5.77, 7.693, -2.04], [1.923, 3.846, -2.04], [1.923, 7.693, -2.04], [0.0, 0.0, -0.68], [0.0, 3.846, -0.68], [3.846, 0.0, -0.68], [3.846, 3.846, -0.68], [0.0, 1.923, 0.68], [0.0, 5.77, 0.68], [3.846, 1.923, 0.68], [3.846, 5.77, 0.68], [1.923, 5.77, 2.04], [1.923, 1.923, 2.04], [5.77, 5.77, 2.04], [5.77, 1.923, 2.04], [1.923, 7.693, 3.4], [1.923, 3.846, 3.4], [5.77, 7.693, 3.4], [5.77, 3.846, 3.4], [3.846, 3.846, 4.76], [3.846, 0.0, 4.76], [0.0, 3.846, 4.76], [0.0, 0.0, 4.76], [3.828, 5.766, 6.084], [3.853, 1.929, 6.166], [7.71, 5.764, 6.112], [7.709, 1.926, 6.127], [5.749, 5.755, 7.396], [1.946, 5.735, 7.478], [5.813, 1.938, 7.52], [1.906, 1.934, 7.54], [5.842, 7.638, 8.789], [1.886, 7.65, 8.835], [5.839, 3.908, 8.835], [1.873, 3.862, 8.922], [3.896, -0.099, 10.074], [3.904, 3.945, 10.17], [-0.015, 6.921, 10.11], [7.656, 4.543, 10.239], [3.986, 1.917, 11.488], [3.922, 5.767, 11.781], [1.844, 0.117, 11.89], [5.922, 7.659, 12.078], [1.884, 3.728, 12.154], [6.049, 3.774, 12.513], [0.208, 1.849, 13.231], [0.031, 6.123, 13.404], [3.926, 1.203, 14.051], [3.888, 3.75, 13.997], [2.626, 5.964, 14.286], [0.151, 4.085, 14.6], [5.605, 6.976, 14.922], [1.428, 0.587, 14.931], [6.734, 1.668, 15.748], [2.218, 3.099, 16.003], [5.309, 4.49, 16.028], [0.224, 6.298, 16.315], [3.504, -0.017, 16.667], [1.062, 1.019, 17.994], [5.956, 7.239, 18.158], [2.762, 5.213, 17.854], [7.551, 3.78, 17.98], [4.474, 2.432, 18.04], [0.541, 6.205, 19.725], [5.181, 4.777, 19.667], [2.099, 3.169, 19.814], [6.7, 1.694, 19.848], [3.534, 0.097, 19.803], [1.248, 0.809, 21.778], [5.878, 6.946, 21.737], [2.839, 5.536, 21.738], [7.506, 4.007, 21.838], [4.442, 2.471, 21.697], [2.283, 3.082, 23.348], [6.509, 1.569, 23.536], [3.674, 0.303, 23.47], [0.26, 6.439, 23.737], [5.076, 4.519, 23.671]]}}], "notes_on_the_results": {"notes": ["the chemical potentials given are in the middle of the range that the two crystals allow; the search could add or remove atoms at those, as if from a reservoir, and the interface energy includes what that gained; had the two crystals been their only source, with pure elements left over, the same cells would give about −1.2 J/m², or less if those elements reacted in turn", "in its cell the two crystals have mixed, so the interface isn't abrupt: the barrier there is that of the mixed layer found, and not of the contact's own crystal and face, and the interface energy includes the heat of that reaction, as far as this thin cell and short search let it go"]}, "run_times": ["structure search with the learned potential PET-MAD, 2 runs (123 to 131 atoms): 405 to 707 s each on 16 vCPUs (AMD EPYC).", "r²SCAN relaxation in our DFT code (123 atoms): 89 s on 16 vCPUs (AMD EPYC).", "r²SCAN single point in our DFT code (123 atoms): 343 s on 16 vCPUs (AMD EPYC)."]}